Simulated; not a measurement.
{"formula": "MnSiS4", "space_group": "C2/m", "property": "magnetic ordering temperature, exchange couplings and magnons", "method": {"name": "r²SCAN+rVV10 fit to collinear orders' energies, with a classical Monte Carlo", "program": "The DFT code and UppASD 6.0.2", "known_error": "On insulators in our tests, it came within a quarter of the measured ordering temperature for 8 of 17, and was mostly too high."}, "notes": ["These values belong to the calculated collinear order, which may well not be the real one, and another order would have others.", "The couplings are from the energies of collinear orders, with the relaxed crystal held. 18 runs were made, in cells of up to 24 atoms. The k-meshes have 48 to 120 points.", "The Curie–Weiss temperature is much rougher than an ordering temperature, and can have the wrong sign where couplings compete.", "A coupling's neighbours are the number of such pairs that an atom of its first site has, on average.", "With the same couplings, quantum spins S would have mean-field and Curie–Weiss temperatures (S + 1)/S times as large as these classical ones.", "For Cr, Mn, Fe and Ni, r²SCAN's couplings are about 1.2 to 2.2 times too strong (judging by Alaei et al., arXiv:2504.15764). Classical spins order too low, which partly hides that in the temperature.", "The remaining notes are on the crystal's structure and ground state.", "Without a U, the gap in r²SCAN+rVV10 of a compound with moments on an open d shell can be several times too narrow.", "r²SCAN+rVV10 can choose the wrong magnetic order, or give one to a crystal that really has none."], "caution": "Some of these results are doubtful; see the notes after them.", "values": {"neel_temperature_K": null, "mean_field_temperature_K": null, "curie_weiss_temperature_K": 26, "model_keeps_the_order": null, "magnon_bandwidth_meV": null, "mean_spins_with_what_they_induce_μB": {"Mn": 3.0}, "chief_couplings": [{"pair": "Mn–Mn", "distance_Å": 3.31, "neighbours": 2, "spins": "parallel", "J_meV": 13.5}, {"pair": "Mn–Mn", "distance_Å": 5.76, "neighbours": 2, "spins": "opposed", "J_meV": -5.9}, {"pair": "Mn–Mn", "distance_Å": 6.62, "neighbours": 2, "spins": "parallel", "J_meV": -4.3}]}, "structure": {"cell": {"a": 12.881, "b": 3.308, "c": 5.762, "beta": 116.46}, "sites": [["Mn", "2a", 0, 0, 0], ["Si", "2d", 0, 0.5, 0.5], ["S", "4i", 0.1133, 0, 0.4501], ["S", "4i", 0.3867, 0, 0.0608]], "relaxed_in": "r²SCAN+rVV10", "starting_structure": "a calculated one from the Alexandria database"}, "ground_state": {"method": "r²SCAN+rVV10", "program": "dft", "energy_above_hull_meV_per_atom": 40, "magnetic_order": "antiferromagnetic"}, "notes_on_the_results": {"notes": ["They are fitted to E = −Σ J e·e over pairs of unit vectors, so a positive J favours parallel spins. There are 6 couplings, out to 6.7 Å, which take in those of longer bonds. Of the couplings, 3 are too small to tell from none, and taken as none. The fit misses the energies by 0.29 meV per spin, where those energies span 39 meV per spin.", "All of one atom's couplings add up to: Mn +30.2 meV. In such a sum each counts as positive where it favours this order. In the model, parallel spins lie 12 meV per spin above this order, with the structure held.", "Cooled in UppASD, the model ends in a spiral or canted state, 0.40 meV per spin below this order. That gain is 2.6% of the cooled state's energy. In that state the Mn–Mn pairs at 3.31 Å that are parallel in this order have a mean cosine of +0.79, and the Mn–Mn pairs at 6.62 Å that are parallel in this order have a mean cosine of +0.25. The gain is under twice what the fit misses its own energies by, so it doesn't show which state is really lower.", "In a classical Monte Carlo (UppASD) the cooled state orders at 26 K, against 120 K in mean field. Since that state isn't the collinear order that was calculated, neither of its temperatures is given as a value. In one direction its order has next to no stiffness, since its layers or chains are hardly coupled or since couplings cancel, and a lone layer or chain of such spins never quite orders. So the Monte Carlo's figure is only an estimate: the temperature at which the order spreads across the finite sample that was simulated, or across one of its layers. Whether and where the real crystal orders would depend on its anisotropy and on quantum fluctuations, which are left out."]}, "run_times": {"this_property": ["r²SCAN+rVV10 single point, 18 runs (spin-polarised): from 6 s (12 atoms, 84 k-points) to 21 s (24 atoms, 50 k-points) on 16 vCPUs (AMD EPYC), summing to 3.4 min.", "UppASD, classical Heisenberg Monte Carlo temperature scan with the model's ground state (2 spins and 6 couplings per cell, supercells of some thousands of spins): 2.2 min on 16 vCPUs (AMD EPYC).", "Together these used 90 vCPU-minutes."]}}